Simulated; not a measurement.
{"formula": "Rb2BaCdAs2", "space_group": "Pmc2_1", "property": "band gap", "method": {"name": "HSE06, without phonons or spin–orbit coupling, but for the values that name the coupling", "program": "dft", "known_error": "In our tests on 27 semiconductors to which it gave under 1 eV, HSE06 missed the measured gap by 0.2 eV on average."}, "notes": ["Coordinates of k are in the reciprocal axes of the conventional cell."], "structure": {"cell": {"a": 4.832, "b": 9.694, "c": 8.145}, "sites": [["Rb", "2a", 0, 0.1632, 0], ["Rb", "2b", 0.5, 0.0767, 0.3206], ["Ba", "2a", 0, 0.4477, 0.3415], ["Cd", "2b", 0.5, 0.3249, 0.6819], ["As", "2a", 0, 0.1893, 0.5982], ["As", "2b", 0.5, 0.3974, 0.0463]], "relaxed_in": "r²SCAN+rVV10", "starting_structure": "a calculated one from the Alexandria database"}, "values": {"band_gap_eV": 0.78, "gap_type": "indirect", "valence_top_at": "zone-boundary point k = (0, 0.5, 0)", "conduction_bottom_at": "Γ", "least_direct_gap_eV": 0.81, "least_direct_gap_at": "Γ", "band_gap_with_spin_orbit_eV": 0.74}, "ground_state": {"method": "r²SCAN+rVV10", "program": "dft", "energy_above_hull_meV_per_atom": 2, "band_gap_eV": 0.5, "magnetic_order": "none"}, "notes_on_the_results": {"notes": ["The gap with spin–orbit coupling is HSE06's, less the 0.04 eV that the coupling takes from the gap in r²SCAN on this structure."]}, "run_times": {"this_property": ["HSE06 single point with band energies (12 atoms, 54 k-points, bands at 5 k-points): 39 s on 16 vCPUs (Intel Xeon).", "r²SCAN single point, 2 runs (12 atoms): 20 s (45 k-points) and 43 s (108 k-points) on 4 vCPUs (Intel Xeon).", "r²SCAN single point with band energies (12 atoms, 60 k-points, bands at 88 k-points): 34 s on 16 vCPUs (Intel Xeon).", "r²SCAN single point with band energies (12 atoms, 60 k-points, bands at 8 k-points): 29 s on 4 vCPUs (Intel Xeon).", "r²SCAN+SOC single point with band energies (12 atoms, 54 k-points, with a search for the band edges over many further k-points): 85 s on 16 vCPUs (Intel Xeon).", "Together these used 48 vCPU-minutes.", "Of these, the runs added for a study of the band edges with spin–orbit coupling (methods run: r²SCAN, r²SCAN+SOC) used 38 vCPU-minutes.", "A calculation may also rest on runs that weren't added for it."]}}